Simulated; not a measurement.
{"step": "CH3CNHCH2* → CH3CNCH2* + H*", "face": "NiSi(111)", "about": "Part of a network of reactions for the thermal atomic layer deposition of NiSi on itself. The slab was cut from the crystal at rev-vdW-DF2's lattice (a = 5.156, b = 3.364, c = 5.600 Å), and is 8.2 Å thick, with its lowest 57% of atoms held and Ni and Si outermost. In rev-vdW-DF2 it had the lowest surface energy, by only 1 to 3%, of 39 endings of 9 low-index faces that aren't polar, each in its smallest cell, at chemical potentials midway between those of the film's equilibria with its two neighbouring solids. In rev-vdW-DF2's tests of this slab with Cl, CO and an adatom, a finer k-mesh than the energies' moved an energy of adsorption by up to 0.01 eV (0.8%), a wider cell (where the site was the same) by 0.009 eV (0.7%), and more held layers by 0.03 eV (2.3%), where the percentages are of those energies' mean size.", "method": "Plane-wave PAW DFT in our DFT code. rev-vdW-DF2 made the structures and vibrations, from starts that learned potentials proposed, and r²SCAN+rVV10, optB88-vdW and RPBE are single points on those structures. optB88-vdW is close kin to rev-vdW-DF2, so their agreement shows little, and RPBE has no dispersion, so it binds large fragments too weakly. A star marks what is adsorbed. Each fragment is alone in its cell on a clean face, where a film that grows is crowded and rough. Energies are electronic, with no zero-point energy unless they say so. The slab is Ni42Si48, with its lowest 51 atoms held, in a cell of 1.16 nm² by 25 Å, with a dipole correction. Its k-mesh is 2×2 shifted for structures and 3×3 shifted for energies, which are extrapolated from a Gaussian smearing of 0.2 eV. Each energy had a search for lower electronic states. rev-vdW-DF2's also tested for a magnet, and the other methods have spin only where it found one. Wavenumbers are with the slab held still, so by the reduced mass the stretch of a bond to one of its atoms is too low, by up to about half where that atom is much the lighter. Reactants and products are each at their lowest found, and apart, from runs that aren't among those timed here. Atoms count as bonded within 1.22 times the sum of their covalent radii plus 0.1 Å, and hollows of different stacking aren't told apart.", "search": "The learned potential PET-MAD began 18 scans and 40 guesses with the bonds half made, and refined the lowest, which it also tried at 24 other places. Another learned potential climbed from 32 copies of the lowest tops. DFT tried 2 of the lowest paths, and a lower one may exist. Moves between sites and conformers are taken to be faster than the step. One calculator jumped between all these structures, which is the likely cause of any warning on its trajectory's energy.", "known_errors": ["Against 15 barriers of small molecules on Ru, Rh, Ir and NiAl, derived from measurements (three are those of functionals that match molecular beams, one of them RPBE), the mean absolute error was 0.41 eV (46% of the mean size) in rev-vdW-DF2, 0.50 (55%) in r²SCAN+rVV10, 0.35 (39%) in optB88-vdW and 0.16 (18%) in RPBE. On average rev-vdW-DF2 put the 7 from the gas 0.56 eV (77%) too low, the 5 splittings on the surface 0.29 eV (31%) too low and the 3 recombinations 0.28 eV (22%) too high. In rev-vdW-DF2, 29 differences between them of over 0.2 eV (0.87 on average) were 58% off, and 86% had the right sign. So rev-vdW-DF2 missed our pass mark (0.2 eV and 25%, with differences under 50% off and 85% right in sign). RPBE met it. Trends between faces are barely tested. No measured case had a halogen, a precursor or a large ligand, or was on Mo or a silicide.", "A random 162 steps were searched again on PET-MAD alone, about three times as hard and from another seed. In rev-vdW-DF2 its top was over 0.1 eV lower (about 14% of a typical barrier) in 24, and that much higher in 11. Only 10 of the lower ones were converged saddles that lead to the products, and those were at most 0.5 eV lower.", "As a test of the program alone, VASP made r²SCAN+rVV10 single points on the same structures for 1099 steps of smaller fragments without spin. Its barriers differed from our DFT code's by a mean 0.004 eV (0.6% of their mean size), and by at most 0.03."], "outcome": "The top is a saddle that was converged on DFT's forces, with a negative curvature along its mode. DFT relaxations from its two sides gave the structures before and after it. Those could stop at 0.05 eV/Å, so either may be a shelf and no true minimum.", "top_above_the_reactants_eV": {"rev-vdW-DF2": 1.01, "r²SCAN+rVV10": 1.03, "optB88-vdW": 1.12, "RPBE": 1.34, "range": "0.33 eV, 29% of their mean size (0.11 eV without RPBE)"}, "reaction_energy_eV": {"rev-vdW-DF2": -0.41, "r²SCAN+rVV10": -0.49, "optB88-vdW": -0.41, "RPBE": -0.17, "range": "0.32 eV, 86% of their mean size (0.08 eV without RPBE)", "signs": "agree"}, "rates": {"about": "By transition-state theory, at kT/h over the highest in free energy of the top and the two sides, with no tunnelling, diffusion or count of equivalent paths. Where two fragments meet, a constant is per site, and is to be multiplied by both coverages. The adsorbate's atoms vibrate harmonically on a rigid slab, with imaginary modes and those under 50 cm⁻¹ raised to that, which understates the entropy of what is loosely bound.", "°C": [200, 300, 400], "forward": {"rev-vdW-DF2_zero_point_change_to_the_top_eV": -0.18, "rev-vdW-DF2_prefactor_over_the_top_at_300_°C_per_s": "7.7e+11", "log10_rate_constant_per_s": {"rev-vdW-DF2": [3.0, 4.6, 5.7], "r²SCAN+rVV10": [2.9, 4.5, 5.6], "optB88-vdW": [1.9, 3.7, 4.9], "RPBE": [-0.4, 1.7, 3.3], "range": [3.4, 2.9, 2.4], "range_without_RPBE": [1.1, 0.9, 0.8]}}, "backward": {"rev-vdW-DF2_zero_point_change_to_the_top_eV": -0.06, "rev-vdW-DF2_prefactor_over_the_top_at_300_°C_per_s": "5.9e+12", "log10_rate_constant_per_s": {"rev-vdW-DF2": [-1.8, 0.8, 2.6], "r²SCAN+rVV10": [-2.8, -0.1, 1.8], "optB88-vdW": [-3.0, -0.2, 1.7], "RPBE": [-2.8, 0.0, 1.9], "range": [1.2, 1.0, 0.9], "range_without_RPBE": [1.2, 1.0, 0.9]}}}, "in_rev-vdW-DF2": {"apart": {"CH3CNHCH2*": "C to 1 Si (×2)", "CH3CNCH2*": "C to 1 Si; N to 1 Si; C to 1 Ni and 1 Si", "H*": "H to 1 Si"}, "along_the_path": {"before": {"eV_against_the_top_on_the_structures_mesh": -0.14, "parting_N4–H5_Å": 1.09, "bonded": "C to 1 Si; N to 1 Si; C to 1 Ni and 1 Si"}, "top": {"eV_against_the_top_on_the_structures_mesh": 0.0, "parting_N4–H5_Å": 1.38, "bonded": "C to 1 Si; N to 1 Si; H to 1 Ni; C to 1 Ni and 1 Si"}, "after": {"eV_against_the_top_on_the_structures_mesh": -0.56, "parting_N4–H5_Å": 2.19, "bonded": "C to 1 Si; N to 1 Si; H to 2 Ni and 1 Si; C to 1 Ni and 1 Si"}}, "at_the_top": {"bonds_to_the_slab_Å": {"C1–Si(s)": [1.95], "N4–Si(s)": [1.84], "H5–Ni(s)": [1.8], "C6–Si(s)": [1.92], "C6–Ni(s)": [2.0]}, "own_bonds_Å": {"C1–N4": 1.48, "N4–C6": 1.46, "C6–C7": 1.51}, "bader_charge_e": -1.88, "bader_charges_e": {"C1": -0.31, "N4": -1.31, "C6": -0.48, "C7": 0.04}, "work_function_eV": {"clean": 4.92, "with_it": 4.4}, "d_band_centre_of_the_bonded_atoms_when_clean_eV": -2.1, "largest_move_of_a_slab_atom_Å": 0.35, "wavenumbers_cm-1": "1079i 143 198 229 254 316 331 430 510 566 618 713 841 855 961 998 1067 1097 1132 1165 1230 1351 1393 1412 1430 2906 2959 2966 2999 3027", "structure_Å": "C1 0.00 0.00 1.55; H2 0.20 0.90 2.15; H3 0.02 -0.89 2.20; N4 -1.29 0.15 0.84; H5 -0.73 0.52 -0.36; C6 -2.12 1.34 1.00; C7 -2.44 1.71 2.43; H8 -1.52 1.81 3.04; H9 -2.97 2.68 2.47; H10 -3.08 0.95 2.91; Si(s) 1.20 -0.10 0.02; Si(s) -2.10 -1.20 -0.11; Ni(s) 0.23 1.59 -1.43; Si(s) -1.62 2.63 -0.33; Ni(s) -3.68 0.99 -0.19"}}, "run_times": ["a search for a fragment's poses with the learned potential PET-MAD (100 atoms): 489 s on 16 vCPUs (AMD EPYC).", "a search for a step's saddles with the learned potential PET-MAD (100 atoms): 789 s on 16 vCPUs (AMD EPYC).", "rev-vdW-DF2 search for a saddle and its ends in our DFT code, with the learned potential PET-MAD choosing the steps (100 atoms): 510 s on 16 vCPUs (AMD EPYC).", "rev-vdW-DF2 relaxation of a slab in our DFT code (90 atoms): 40 s on 16 vCPUs (AMD EPYC).", "rev-vdW-DF2 single point on a slab in our DFT code, with a search for lower electronic states, 3 runs (90 to 100 atoms): 27 to 917 s each on 16 vCPUs (AMD EPYC, Intel Xeon).", "r²SCAN+rVV10 single point on a slab in our DFT code, with a search for lower electronic states, 2 runs (90 to 100 atoms): 126 to 494 s each on 16 vCPUs (AMD EPYC, Intel Xeon).", "optB88-vdW single point on a slab in our DFT code, with a search for lower electronic states, 2 runs (90 to 100 atoms): 44 to 56 s each on 16 vCPUs (AMD EPYC).", "RPBE single point on a slab in our DFT code, with a search for lower electronic states, 2 runs (90 to 100 atoms): 29 to 49 s each on 16 vCPUs (AMD EPYC).", "searches for saddles and their ends with a learned potential, and not DFT (100 atoms): 8 s on one shared H100.", "rev-vdW-DF2 force constants of an adsorbate by finite differences in our DFT code, 2 runs (100 atoms): 435 to 493 s each on 16 vCPUs (AMD EPYC)."]}